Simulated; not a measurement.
{"series": "Guests put into the same voids of amorphous Cu₅₀Zr₅₀, in which only the guest changes", "guest": "Ta", "host": "amorphous Cu₅₀Zr₅₀", "what": "One extra Ta atom, put in turn into each cell's roomiest void and the roomiest that lies 4.5 Å or more from that, and the lowest way that was found out of the place in which it comes to rest. That can be the site of a host atom, which it has pushed away. These are single hops, often uphill or with neighbours moving too, and not a path across the film.", "method": "Plane-wave PAW DFT in our DFT code, in neutral cells at the host's own lattice, with a Gaussian smearing of 0.1 eV and no vibrational terms. r²SCAN relaxed the atoms to about 0.025 eV/Å, and ran climbing-image elastic bands to 0.06, at the one k-point (¼, ¼, ¼) and without the program's default test that a top has only one unstable direction. Its energies are single points with a search for lower electronic states, on a shifted 2×2×2 mesh, with a smooth cutoff centred on 510 eV, and are extrapolated to no smearing. PBEsol and RPBE have the same structures, scaled to the host's volume in that functional, with no relaxation or search of their own, so a very low barrier can come out negative. They start from r²SCAN's state, or for a foreign guest from V to Ni afresh, with a moment on it.", "search": "The learned potential PET-MAD-S 1.6 let the guest fall, up to six times, to any lower state that it found within 2 Å or behind a barrier under 0.3 eV. It then pulled it in up to 16 directions until it rested in a well 2 Å or more away, and relaxed up to six of those paths. r²SCAN ran up to four of the lowest. From r²SCAN's start, another learned potential then made bands to up to 32 points around the guest, and r²SCAN ran up to three of the lowest. Where r²SCAN met a lower start, both searches proposed again from there, for up to six rounds in all. r²SCAN's lowest band from the last start that moves the guest 1.8 Å or more is given, with any that ends in a well preferred.", "definitions": "The solution energy is the cell's with the guest, less the host's and that of an atom of the guest's element. Where the host relaxed to a lower state once the guest was taken out, that state is the reference (host_settled_by_eV). The barrier is the path's top over its start, and the top over the element is the sum of those two. Any settling of the glass along the path counts in its top and end. An element's reference is its crystal, relaxed in each functional: body-centred cubic Ta. A rate is (kT/h) exp(−barrier/kT), with that prefactor assumed, for a guest that is already at the start. It ignores the hop back, and so is no rate of diffusion. Neighbours lie within 0.45 Å of the sum of the two covalent radii. Charges and volumes are Bader's, and are null where the program warned of unstable basins at or beside the guest, and for Be, whose charges proved erratic. Moments are Hirshfeld's, and in a host that is otherwise no magnet a small one on the cell alone may be an artefact. atoms_near lists those within 3.6 Å of the guest, by their x, y and z from it in Å. band is at the one k-point, and gives each image's distance of the guest from its start in Å, and its energy in eV. Of the other bands, an unfinished one was usually stopped as too high, so its top is no saddle, and one to no well ends under 0.05 eV below its top. band's_warnings are the program's own codes. estimated_change_at_a_relaxed_volume_eV comes from the pressures and the bulk modulus, and isn't included in any value.", "lab_check": "This missed its check. In 16 scored cases in glasses of metals alone, the main method's mean barrier was on average 48% from the measured activation energy of diffusion (Hahn et al., 1987; Dörner and Mehrer, 1991; Sharma et al., 1994; Faupel et al., 2003; Rigoni et al., 2024), and too low in all, where our mark was 20%. So these single hops' barriers and rates shouldn't be taken for those of long-range diffusion. Changes between guests in one glass were off by a mean of 0.18 eV, or 65% of their measured size, and 8 of the 8 over 0.3 eV had the right sign. Ag's mean barrier in CuZr was 32% over a doubtful measurement that we had set aside beforehand. No solution energy was checked.", "known_errors": "Sites differ, so in nitrides and carbides a case's mean solution energy has a standard error of about 0.24 eV (34% of its typical size), and its mean barrier one of 0.23 eV (18%). In other hosts those are 0.16 eV (26%) and 0.18 eV (16%). A missed path leaves a barrier too high, and a missed site leaves a solution energy too high and usually its barrier too low. A settling of the glass that no run exposed counts as binding, and leaves a solution energy too low. The later rounds of the search lowered the first round's top by over 0.1 eV in 161 of 791 voids. In 5% of hops the motion across the top is chiefly the host's, so the barrier of the guest's own step may differ. In 15 cases, a search twice as hard from another seed moved 90 solution energies by a mean of 0.24 eV (31% of their mean size): 22 down and 14 up by over 0.1 eV, and at worst by 2.0. It moved 88 barriers by a mean of 0.29 eV (22% of their mean size): 22 down and 24 up by over 0.1 eV, and at worst by 2.5. It moved those 15 cases' mean barriers by a mean of 0.16 eV (12% of their mean size). Going from the one k-point to the mesh moved 1309 barriers of voids and vacancies by a mean of 0.05 eV (5% of their mean size), and a 3×3×3 mesh then moved 16 voids' barriers by a mean of 0.02 eV (1% of their mean size). VASP's r²SCAN, on the same structures, differed from 23 barriers by a mean of 0.005 eV (0.5% of their mean size). The test of a top's order left 13 voids' barriers unchanged, 12 of them in metallic glasses. Three more, in trial cells of nitrides, gave no comparison, as the repeat found a lower start. No larger cell was tried.", "the_host": {"cells": "3 periodic cells with no surface, chosen from four or five for a low energy and no strong Bragg peak, though so small a cell can be partly ordered or demixed. Learned potentials quenched them from the melt (NEP89, under 1 GPa, at about 1 and 6 K/ps). The learned PET-MAD-S 1.6 annealed each briefly and kept whichever of 530 or more local disturbances, swaps of unlike atoms among them, lowered it, and r²SCAN relaxed it to about zero stress. Such a glass can still settle further, and a deposited film can be more porous, less pure or crystalline.", "atoms_in_a_cell": {"Cu": 50, "Zr": 50}, "in_r²SCAN_without_spin": {"density_g_cm3": 7.39, "one_cell's_rough_bulk_modulus_GPa": 120, "states_at_the_Fermi_level_per_eV_and_atom": 0.82}}, "over_the_voids": {"solution_energy_eV": {"count": 6, "mean": {"r²SCAN": 1.21, "PBEsol": 1.15, "RPBE": 1.12}, "r²SCAN's_range": [0.87, 1.5], "r²SCAN's_standard_error": 0.11, "methods'_agreement_beyond_0.05_eV": {"on_each_member's_sign": {"agree": 6, "disagree": 0}, "on_each_pair's_order": {"agree": 12, "disagree": 0, "too_close_to_tell": 3}}}, "barrier_eV": {"count": 6, "mean": {"r²SCAN": 0.88, "PBEsol": 0.92, "RPBE": 0.84}, "r²SCAN's_range": [0.58], "r²SCAN's_standard_error": 0.09, "methods'_agreement_beyond_0.05_eV": {"on_each_member's_sign": {"agree": 6, "disagree": 0}, "on_each_pair's_order": {"agree": 12, "disagree": 0, "too_close_to_tell": 3}}}, "top_over_the_element_eV": {"count": 6, "mean": {"r²SCAN": 2.09, "PBEsol": 2.07, "RPBE": 1.96}, "r²SCAN's_range": [1.8, 2.43], "r²SCAN's_standard_error": 0.08, "methods'_agreement_beyond_0.05_eV": {"on_each_member's_sign": {"agree": 6, "disagree": 0}, "on_each_pair's_order": {"agree": 9, "disagree": 2, "too_close_to_tell": 4}}}}, "voids": [{"cell": 1, "solution_energy_eV": {"r²SCAN": 1.46, "PBEsol": 1.34, "RPBE": 1.24}, "barrier_eV": {"r²SCAN": 0.58, "PBEsol": 0.46, "RPBE": 0.58}, "top_over_the_element_eV": {"r²SCAN": 2.04, "PBEsol": 1.8, "RPBE": 1.83}, "end_over_start_eV": {"r²SCAN": -0.55, "PBEsol": -0.51, "RPBE": -0.47}, "log10_of_the_hop's_rate_per_s": {"100 °C": {"r²SCAN": 5.0, "PBEsol": 6.7, "RPBE": 5.0, "spread": 1.7}, "400 °C": {"r²SCAN": 8.8, "PBEsol": 9.7, "RPBE": 8.8, "spread": 0.9}}, "in_r²SCAN": {"start's_distance_from_the_void_Å": 0.0, "at_the_start": {"neighbours": {"Cu": {"count": 1, "shortest_Å": 2.98, "mean_Å": 2.98}, "Zr": {"count": 8, "shortest_Å": 2.64, "mean_Å": 2.82}}, "charge_e": -1.73, "volume_Å³": 27.4, "moment_μB": 0.0, "cell's_moment_μB": 0.7, "atoms_near": "Zr 2.48 -0.71 0.55; Zr -1.41 2.07 -0.96; Zr -0.15 0.55 2.63; Zr 0.36 -1.95 -1.84; Zr -2.77 -0.68 0.10; Zr 1.67 0.87 -2.26; Cu -1.24 0.04 -2.71; Zr 1.60 2.41 0.90; Zr -0.49 -2.55 1.64"}, "host_atoms_displaced_over_1_Å_at_the_start": {}, "rise_in_the_cell's_pressure_on_insertion_GPa": 1.56, "estimated_change_at_a_relaxed_volume_eV": {"solution_energy": -0.11, "barrier": 0.04}, "at_the_top": {"neighbours": {"Cu": {"count": 2, "shortest_Å": 2.77, "mean_Å": 2.86}, "Zr": {"count": 10, "shortest_Å": 2.58, "mean_Å": 3.16}}, "charge_e": -1.13, "volume_Å³": 26.7, "moment_μB": 0.0}, "moving_most_across_the_top": "the guest", "at_the_end": {"neighbours": {"Cu": {"count": 4, "shortest_Å": 2.56, "mean_Å": 2.9}, "Zr": {"count": 9, "shortest_Å": 2.79, "mean_Å": 3.12}}, "charge_e": -0.83, "volume_Å³": 24.0, "moment_μB": 0.0}, "jump_Å": 3.11, "neighbours_left_behind": 5, "other_atoms_that_moved_over_1_Å": ["Zr 1.8", "Zr 1.2", "Cu 1.1", "Zr 1.0"], "band": [[0.0, 0.0], [0.4, 0.29], [1.1, 0.44], [1.7, 0.63], [2.2, 0.62], [2.6, 0.57], [2.4, 0.3], [2.2, 0.33], [2.3, 0.52], [2.6, 0.1], [3.1, -0.41]], "other_bands'_tops_eV": ["0.63", "0.64", "0.64", "0.72", "0.72"], "moved_with_spin": false, "rise_in_the_cell's_pressure_from_start_to_top_GPa": -0.3}}, {"cell": 1, "took_the_site_of_a_host_atom": "Zr", "solution_energy_eV": {"r²SCAN": 1.5, "PBEsol": 1.37, "RPBE": 1.36}, "barrier_eV": {"r²SCAN": 0.92, "PBEsol": 0.94, "RPBE": 0.93}, "top_over_the_element_eV": {"r²SCAN": 2.43, "PBEsol": 2.31, "RPBE": 2.29}, "end_over_start_eV": {"r²SCAN": 0.7, "PBEsol": 0.66, "RPBE": 0.63}, "log10_of_the_hop's_rate_per_s": {"100 °C": {"r²SCAN": 0.4, "PBEsol": 0.2, "RPBE": 0.4, "spread": 0.2}, "400 °C": {"r²SCAN": 6.2, "PBEsol": 6.1, "RPBE": 6.2, "spread": 0.1}}, "in_r²SCAN": {"start's_distance_from_the_void_Å": 2.2, "at_the_start": {"neighbours": {"Cu": {"count": 8, "shortest_Å": 2.57, "mean_Å": 2.88}, "Zr": {"count": 7, "shortest_Å": 3.08, "mean_Å": 3.25}}, "charge_e": 0.37, "volume_Å³": 19.9, "moment_μB": 0.0, "cell's_moment_μB": 0.8, "atoms_near": "Cu -1.65 0.54 -1.89; Cu 0.04 -1.29 2.25; Cu 0.01 -2.60 0.15; Cu 0.24 2.38 -1.33; Cu 2.04 -1.44 -1.36; Zr 2.56 -1.27 1.15; Zr 2.78 1.17 -0.74; Zr 1.03 2.61 1.39; Cu -0.16 -2.18 -2.24; Cu -0.19 1.06 3.09; Cu -3.25 0.42 -0.06; Zr 0.80 0.38 -3.16; Zr -2.12 2.28 1.23; Zr -2.32 -0.31 2.43; Zr -2.56 -2.08 -0.99"}, "host_atoms_displaced_over_1_Å_at_the_start": {"Cu": 1, "Zr": 4}, "rise_in_the_cell's_pressure_on_insertion_GPa": 1.28, "estimated_change_at_a_relaxed_volume_eV": {"solution_energy": -0.07, "barrier": -0.03}, "at_the_top": {"neighbours": {"Cu": {"count": 5, "shortest_Å": 2.51, "mean_Å": 2.84}, "Zr": {"count": 8, "shortest_Å": 2.77, "mean_Å": 3.16}}, "charge_e": -0.18, "volume_Å³": 21.2, "moment_μB": 0.0, "atoms_near": "Cu -2.38 -0.76 -0.18; Cu 0.91 -0.34 -2.43; Zr 0.15 2.46 1.26; Zr -0.77 -1.33 2.32; Zr -0.10 2.05 -2.07; Cu 1.62 0.35 2.40; Zr -0.22 -2.69 -1.10; Zr 2.78 -0.88 -0.51; Cu -2.31 0.69 1.83; Cu 1.74 -2.01 1.64; Zr -2.87 1.88 -0.57"}, "moving_most_across_the_top": "Cu, 2.5 Å from the guest", "at_the_end": {"neighbours": {"Cu": {"count": 4, "shortest_Å": 2.58, "mean_Å": 2.82}, "Zr": {"count": 7, "shortest_Å": 2.79, "mean_Å": 2.96}}, "charge_e": -0.51, "volume_Å³": 22.6, "moment_μB": 0.0}, "jump_Å": 2.81, "neighbours_left_behind": 8, "other_atoms_that_moved_over_1_Å": ["Zr 2.8", "Zr 2.3", "Cu 2.0", "Zr 2.0", "Zr 1.5", "Zr 1.5", "Cu 1.4", "Zr 1.2", "Cu 1.1", "Cu 1.1"], "band": [[0.0, 0.0], [0.1, 0.3], [0.5, 0.41], [1.2, 0.88], [1.9, 0.79], [2.5, 0.92], [2.8, 0.71]], "other_bands'_tops_eV": ["2.80", "1.29 (unfinished)", "1.53 (unfinished)"], "moved_with_spin": false, "rise_in_the_cell's_pressure_from_start_to_top_GPa": 0.24}}, {"cell": 2, "solution_energy_eV": {"r²SCAN": 1.29, "PBEsol": 1.21, "RPBE": 1.22}, "barrier_eV": {"r²SCAN": 0.73, "PBEsol": 0.81, "RPBE": 0.7}, "top_over_the_element_eV": {"r²SCAN": 2.02, "PBEsol": 2.03, "RPBE": 1.92}, "end_over_start_eV": {"r²SCAN": -0.13, "PBEsol": -0.07, "RPBE": -0.13}, "log10_of_the_hop's_rate_per_s": {"100 °C": {"r²SCAN": 3.0, "PBEsol": 1.9, "RPBE": 3.5, "spread": 1.6}, "400 °C": {"r²SCAN": 7.7, "PBEsol": 7.1, "RPBE": 7.9, "spread": 0.8}}, "in_r²SCAN": {"start's_distance_from_the_void_Å": 0.8, "at_the_start": {"neighbours": {"Cu": {"count": 4, "shortest_Å": 2.5, "mean_Å": 2.8}, "Zr": {"count": 8, "shortest_Å": 2.58, "mean_Å": 3.04}}, "charge_e": null, "moment_μB": 0.0, "cell's_moment_μB": 1.7, "atoms_near": "Cu -0.35 -1.34 2.08; Zr 2.16 -0.95 -1.05; Cu -0.79 -0.73 -2.37; Zr -0.94 1.32 2.11; Cu -0.19 -2.70 -0.75; Zr -2.51 -1.40 -0.20; Zr 1.99 2.13 0.55; Zr 0.74 1.62 -2.46; Zr -2.32 1.80 -1.01; Cu -0.32 3.25 -0.04; Zr 2.10 -0.37 2.69"}, "host_atoms_displaced_over_1_Å_at_the_start": {}, "rise_in_the_cell's_pressure_on_insertion_GPa": 1.24, "estimated_change_at_a_relaxed_volume_eV": {"solution_energy": -0.07, "barrier": -0.03}, "at_the_top": {"neighbours": {"Cu": {"count": 3, "shortest_Å": 2.53, "mean_Å": 2.88}, "Zr": {"count": 9, "shortest_Å": 2.68, "mean_Å": 3.13}}, "charge_e": -0.79, "volume_Å³": 25.2, "moment_μB": 0.0, "cell's_moment_μB": 2.1, "atoms_near": "Cu -0.70 -1.86 -1.57; Zr 1.84 -1.88 0.53; Zr -2.42 1.31 0.23; Cu -0.25 2.56 1.33; Zr 1.93 2.00 -1.00; Zr 2.01 1.25 1.90; Zr -0.88 0.41 2.95; Zr -1.81 0.49 -2.50; Zr -2.51 -1.84 0.80; Cu -0.29 -2.04 2.48; Zr 1.82 -1.13 -2.71; Cu -0.49 -3.43 0.27"}, "moving_most_across_the_top": "Zr, 3.0 Å from the guest", "at_the_end": {"neighbours": {"Cu": {"count": 3, "shortest_Å": 2.65, "mean_Å": 2.95}, "Zr": {"count": 9, "shortest_Å": 2.89, "mean_Å": 3.06}}, "charge_e": null, "moment_μB": 0.0, "cell's_moment_μB": 1.2}, "jump_Å": 2.81, "neighbours_left_behind": 6, "other_atoms_that_moved_over_1_Å": ["Zr 2.8", "Zr 1.6", "Cu 1.3", "Cu 1.1"], "band": [[0.0, 0.0], [0.1, 0.27], [0.2, 0.32], [0.9, 0.64], [1.5, 0.8], [2.5, 0.18], [2.8, -0.2]], "other_bands'_tops_eV": ["0.81", "0.99 (unfinished)", "1.12 (unfinished)", "1.40 (unfinished)", "1.54 (unfinished)"], "moved_with_spin": false, "rise_in_the_cell's_pressure_from_start_to_top_GPa": 0.24}}, {"cell": 2, "solution_energy_eV": {"r²SCAN": 1.17, "PBEsol": 1.04, "RPBE": 1.07}, "barrier_eV": {"r²SCAN": 1.01, "PBEsol": 1.07, "RPBE": 0.88}, "top_over_the_element_eV": {"r²SCAN": 2.18, "PBEsol": 2.11, "RPBE": 1.95}, "end_over_start_eV": {"r²SCAN": 0.5, "PBEsol": 0.58, "RPBE": 0.44}, "log10_of_the_hop's_rate_per_s": {"100 °C": {"r²SCAN": -0.8, "PBEsol": -1.5, "RPBE": 1.0, "spread": 2.5}, "400 °C": {"r²SCAN": 5.6, "PBEsol": 5.2, "RPBE": 6.6, "spread": 1.4}}, "host_settled_by_eV": {"r²SCAN": 0.05}, "in_r²SCAN": {"start's_distance_from_the_void_Å": 1.8, "at_the_start": {"neighbours": {"Cu": {"count": 6, "shortest_Å": 2.47, "mean_Å": 2.92}, "Zr": {"count": 8, "shortest_Å": 2.7, "mean_Å": 3.11}}, "charge_e": null, "moment_μB": 0.0, "cell's_moment_μB": 0.7, "atoms_near": "Cu 0.38 1.66 1.79; Zr 0.93 -1.34 -2.16; Cu -2.18 -1.57 0.45; Zr -2.33 1.27 1.07; Cu 2.48 0.95 -1.48; Cu 1.69 -0.53 2.48; Zr 0.77 2.85 -0.76; Zr 0.08 -2.99 0.61; Cu -0.06 1.21 -2.80; Zr 2.80 -1.27 0.19; Zr -0.84 -0.97 2.88; Cu -2.05 1.87 -1.52; Zr -2.24 -0.64 -2.16"}, "host_atoms_displaced_over_1_Å_at_the_start": {"Cu": 2, "Zr": 2}, "rise_in_the_cell's_pressure_on_insertion_GPa": 1.19, "estimated_change_at_a_relaxed_volume_eV": {"solution_energy": -0.07, "barrier": -0.03}, "at_the_top": {"neighbours": {"Cu": {"count": 6, "shortest_Å": 2.43, "mean_Å": 2.84}, "Zr": {"count": 6, "shortest_Å": 2.82, "mean_Å": 3.07}}, "charge_e": -0.03, "volume_Å³": 20.0, "moment_μB": 0.0, "cell's_moment_μB": 1.4, "atoms_near": "Cu 1.39 -0.31 1.97; Cu -1.72 1.09 -1.46; Cu 0.58 0.49 -2.52; Cu -1.22 -2.35 0.64; Zr 1.52 -1.91 -1.42; Zr -1.72 -0.26 2.25; Zr 0.16 2.29 1.79; Zr 1.87 2.19 -0.61; Zr -1.67 -1.57 -2.00; Cu -1.23 3.07 -0.23; Cu -3.28 -1.00 0.09; Cu -3.17 1.61 0.48"}, "moving_most_across_the_top": "the guest", "at_the_end": {"neighbours": {"Cu": {"count": 7, "shortest_Å": 2.5, "mean_Å": 2.78}, "Zr": {"count": 6, "shortest_Å": 2.79, "mean_Å": 3.09}}, "charge_e": 0.06, "volume_Å³": 19.7, "moment_μB": 0.0, "cell's_moment_μB": 2.1}, "jump_Å": 2.37, "neighbours_left_behind": 8, "other_atoms_that_moved_over_1_Å": ["Zr 2.1", "Cu 2.0", "Cu 1.5", "Zr 1.3", "Zr 1.2", "Cu 1.2", "Zr 1.1"], "band": [[0.0, 0.0], [0.1, 0.29], [0.2, 0.41], [0.4, 0.07], [0.7, 0.41], [1.4, 0.95], [1.9, 0.7], [2.0, 0.79], [2.3, 0.71], [2.3, 0.62], [2.4, 0.5]], "other_bands'_tops_eV": ["0.95", "0.95", "0.98", "0.99", "1.54 (unfinished)"], "moved_with_spin": false, "rise_in_the_cell's_pressure_from_start_to_top_GPa": 0.27}}, {"cell": 3, "solution_energy_eV": {"r²SCAN": 0.96, "PBEsol": 1.01, "RPBE": 1.0}, "barrier_eV": {"r²SCAN": 0.84, "PBEsol": 0.94, "RPBE": 0.74}, "top_over_the_element_eV": {"r²SCAN": 1.8, "PBEsol": 1.96, "RPBE": 1.75}, "end_over_start_eV": {"r²SCAN": 0.13, "PBEsol": 0.1, "RPBE": 0.06}, "log10_of_the_hop's_rate_per_s": {"100 °C": {"r²SCAN": 1.6, "PBEsol": 0.1, "RPBE": 2.8, "spread": 2.7}, "400 °C": {"r²SCAN": 6.9, "PBEsol": 6.1, "RPBE": 7.6, "spread": 1.5}}, "in_r²SCAN": {"start's_distance_from_the_void_Å": 1.2, "at_the_start": {"neighbours": {"Cu": {"count": 6, "shortest_Å": 2.48, "mean_Å": 2.83}, "Zr": {"count": 6, "shortest_Å": 2.74, "mean_Å": 2.9}}, "charge_e": null, "moment_μB": 0.0, "cell's_moment_μB": 2.4, "atoms_near": "Cu -1.25 -0.40 2.11; Cu -0.82 1.81 -1.88; Zr 1.79 1.87 -0.89; Cu 1.34 -0.91 2.31; Zr 2.10 -1.92 -0.22; Cu -0.34 -2.54 1.27; Zr -1.06 -2.39 -1.17; Zr -2.65 1.22 0.22; Zr 0.77 -0.54 -2.81; Cu -2.09 -0.22 -2.14; Zr 1.19 1.81 2.14; Cu -0.50 3.06 0.27; Cu -2.95 -1.55 1.03"}, "host_atoms_displaced_over_1_Å_at_the_start": {"Cu": 1}, "rise_in_the_cell's_pressure_on_insertion_GPa": 1.49, "estimated_change_at_a_relaxed_volume_eV": {"solution_energy": -0.1, "barrier": -0.03}, "at_the_top": {"neighbours": {"Cu": {"count": 5, "shortest_Å": 2.47, "mean_Å": 2.61}, "Zr": {"count": 7, "shortest_Å": 2.87, "mean_Å": 3.1}}, "charge_e": -0.16, "volume_Å³": 20.8, "moment_μB": 0.0, "cell's_moment_μB": 0.7, "atoms_near": "Cu -0.82 0.35 -2.30; Cu 0.56 1.24 2.08; Cu 0.68 -1.47 2.02; Cu -1.63 -0.25 2.12; Cu -0.06 2.55 -1.23; Zr 0.90 -2.16 -1.66; Zr -2.96 -0.30 -0.30; Zr -1.63 2.30 1.03; Zr 1.96 0.48 -2.33; Zr 2.97 -0.75 0.49; Zr -1.41 -2.89 0.75; Zr 2.42 2.29 -0.08"}, "moving_most_across_the_top": "Cu, 2.6 Å from the guest", "at_the_end": {"neighbours": {"Cu": {"count": 5, "shortest_Å": 2.54, "mean_Å": 2.87}, "Zr": {"count": 8, "shortest_Å": 2.81, "mean_Å": 3.06}}, "charge_e": -0.59, "volume_Å³": 22.6, "moment_μB": 0.0, "cell's_moment_μB": 1.3}, "jump_Å": 2.96, "neighbours_left_behind": 6, "other_atoms_that_moved_over_1_Å": ["Cu 3.4", "Zr 2.9", "Cu 2.2", "Zr 1.4", "Zr 1.2", "Cu 1.1"], "band": [[0.0, 0.0], [0.3, 0.38], [0.6, 0.73], [1.0, 0.72], [1.4, 0.78], [1.6, 0.85], [1.9, 0.74], [2.3, 0.54], [2.5, 0.46], [2.9, 0.35], [3.0, 0.21]], "other_bands'_tops_eV": ["0.92", "1.42 (unfinished)", "1.52 (unfinished)", "2.54 (unfinished)"], "moved_with_spin": false, "rise_in_the_cell's_pressure_from_start_to_top_GPa": 0.24}}, {"cell": 3, "solution_energy_eV": {"r²SCAN": 0.87, "PBEsol": 0.93, "RPBE": 0.82}, "barrier_eV": {"PBEsol": 1.32, "RPBE": 1.22}, "top_over_the_element_eV": {"PBEsol": 2.24, "RPBE": 2.05}, "end_over_start_eV": {"PBEsol": 0.1, "RPBE": 0.09}, "log10_of_the_hop's_rate_per_s": {"100 °C": {"r²SCAN": -3.1, "PBEsol": -4.9, "RPBE": -3.6, "spread": 1.8}, "400 °C": {"r²SCAN": 4.3, "PBEsol": 3.3, "RPBE": 4.0, "spread": 1.0}}, "in_r²SCAN": {"start's_distance_from_the_void_Å": 1.2, "at_the_start": {"neighbours": {"Cu": {"count": 5, "shortest_Å": 2.67, "mean_Å": 3.06}, "Zr": {"count": 8, "shortest_Å": 2.72, "mean_Å": 3.0}}, "charge_e": null, "moment_μB": 0.0, "cell's_moment_μB": 0.5, "atoms_near": "Cu -0.83 2.10 -1.43; Zr 1.85 0.35 1.96; Zr 0.55 0.04 -2.68; Cu -0.99 1.05 2.48; Zr -2.89 0.61 0.09; Cu -0.67 2.75 0.87; Zr 1.19 -2.69 0.28; Zr -1.42 -1.60 2.07; Zr 1.77 2.40 -0.62; Zr -1.93 -2.40 -0.92; Cu -2.25 0.32 -2.50; Zr 3.26 -0.36 -0.82; Cu 0.46 -2.50 -2.27"}, "host_atoms_displaced_over_1_Å_at_the_start": {"Cu": 2, "Zr": 2}, "rise_in_the_cell's_pressure_on_insertion_GPa": 1.52, "estimated_change_at_a_relaxed_volume_eV": {"solution_energy": -0.1, "barrier": -0.04}, "at_the_top": {"neighbours": {"Cu": {"count": 6, "shortest_Å": 2.52, "mean_Å": 2.93}, "Zr": {"count": 7, "shortest_Å": 2.53, "mean_Å": 3.15}}, "charge_e": null, "moment_μB": 0.0, "cell's_moment_μB": 1.3, "atoms_near": "Cu -2.18 -0.12 1.26; Zr 2.46 0.05 0.61; Cu -0.92 2.36 -0.54; Zr -2.18 -0.66 -1.56; Cu 1.60 2.54 0.34; Cu 1.24 1.06 2.61; Zr 1.07 -2.49 -1.48; Cu 1.26 -2.64 1.26; Cu -0.94 1.26 -2.79; Zr 1.70 1.60 -2.19; Zr -1.38 -2.96 0.60; Zr -0.01 -1.24 3.09"}, "moving_most_across_the_top": "the guest", "at_the_end": {"neighbours": {"Cu": {"count": 3, "shortest_Å": 2.52, "mean_Å": 2.67}, "Zr": {"count": 9, "shortest_Å": 2.77, "mean_Å": 3.1}}, "charge_e": -0.77, "volume_Å³": 23.3, "moment_μB": 0.1, "cell's_moment_μB": 3.1}, "jump_Å": 2.98, "neighbours_left_behind": 8, "other_atoms_that_moved_over_1_Å": ["Cu 3.0", "Cu 1.8", "Zr 1.6", "Cu 1.4", "Cu 1.1"], "band": [[0.0, 0.0], [0.0, 0.15], [0.1, 0.22], [0.2, 0.26], [0.6, 0.5], [1.3, 0.97], [1.6, 1.07], [2.4, 0.95], [3.0, 0.52], [3.0, 0.2], [3.0, -0.09]], "other_bands'_tops_eV": ["1.20", "1.25", "1.66 (unfinished)", "1.75 (unfinished)", "2.03 (unfinished)"], "moved_with_spin": false, "rise_in_the_cell's_pressure_from_start_to_top_GPa": 0.24}}], "run_times": ["a search for paths on the learned potential PET-MAD-S 1.6 (101 atoms): 2,813 s on 16 vCPUs (Intel Xeon).", "r²SCAN relaxations and elastic bands in our DFT code, for a guest in a void, 12 runs (101 atoms): 52 to 212 s each on one H100.", "searches for saddles and their ends with a learned potential, and not DFT, 6 runs (101 atoms): 81 to 187 s each on one shared H100.", "searches for lower electronic states, and single points in r²SCAN, PBEsol and RPBE, in our DFT code, 8 runs (100 to 101 atoms): 48 to 302 s each on one H100.", "r²SCAN relaxation of an element's crystal in our DFT code (1 atoms): 11 s on 8 vCPUs (AMD EPYC).", "PBEsol relaxation of an element's crystal in our DFT code (1 atoms): 8 s on 8 vCPUs (AMD EPYC).", "RPBE relaxation of an element's crystal in our DFT code (1 atoms): 9 s on 8 vCPUs (AMD EPYC).", "searches for lower electronic states, and single points in r²SCAN, PBEsol and RPBE, in our DFT code, 2 runs (100 atoms): 63 to 140 s each on one H200."]}